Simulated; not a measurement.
{"formula": "La12Y3In", "space_group": "P4/mmm", "property": "orbital make-up of the electronic states", "method": {"name": "r²SCAN, with Löwdin's projections of the states", "program": "our DFT code", "known_error": "In our tests on 61 crystals, our DFT code and VASP agreed within 0.05 eV on a centre and 1 point on a share nine times in ten, but another choice of orbitals often changes a share by 10 to 60% of itself, and typically moves a centre by 0.1 eV, or by 0.3 for an early metal's d and 0.7 for a metal's p."}, "notes": ["Our DFT code projects the states on free atoms' orbitals, made orthogonal by Löwdin's method, and our own script averages over energy, so counts and shares are approximate.", "The remaining notes are on the crystal's structure and ground state.", "r²SCAN can give a metal moments that are too large, or that the real one lacks, and can choose the wrong order."], "structure": {"cell": {"a": 5.263, "c": 21.1}, "sites": [["La", "1a", 0, 0, 0], ["La", "1b", 0, 0, 0.5], ["La", "2g", 0, 0, 0.2537], ["La", "4i", 0, 0.5, 0.1276], ["La", "4i", 0, 0.5, 0.3821], ["Y", "1c", 0.5, 0.5, 0], ["Y", "2h", 0.5, 0.5, 0.2535], ["In", "1d", 0.5, 0.5, 0.5]], "relaxed_in": "r²SCAN", "starting_structure": "a calculated one from the Alexandria database"}, "values": {"filled_shells": null, "shares_at_the_fermi_level_percent": null}, "ground_state": {"method": "r²SCAN", "program": "our DFT code", "energy_above_hull_meV_per_atom": 5, "magnetic_order": "antiferromagnetic"}, "notes_on_the_results": {"notes": ["A run for this analysis departs from the ground state's: the energy differs by over 25 meV per atom and a moment differs by 0.45 μB. So one of the two isn't converged, or they are in different states. For that reason its figures, which follow, don't count as the crystal's values. Filled states per atom, of the shells that this analysis covers, with their centre, and in brackets their mean energies around the 10% and the 90% mark: La 5d, 2.3 electrons at −0.86 eV (−1.85 to −0.18); La 4f, 0.1 electrons at −0.53 eV (−1.37 to −0.08); Y 4d, 1.7 electrons at −0.73 eV (−1.44 to −0.15); In 5s, 1.2 electrons at −5.16 eV (−5.42 to −4.30); In 5p, 2.1 electrons at −1.25 eV (−2.05 to −0.36). Energies are from the Fermi level, and states are counted down to −12 eV, or −17 for La 5d, Y 4d, In 5s and In 5p. A shell may have gaps between its marks, and a little weight in a distant band can pull either one far out. The d shells of La and Y are wide enough to take in part of their neighbours' states, so their counts can be too high. The f shell of La is empty in the free atom, so what is counted in it is mixed in from other states, and depends much on the projection.", "A run for this analysis departs from the ground state's: the energy differs by over 25 meV per atom and a moment differs by 0.45 μB. So one of the two isn't converged, or they are in different states. For that reason its figures, which follow, don't count as the crystal's values. States at the Fermi level, per eV and per atom of each element: La 5d 0.734, La 4f 0.073, Y 4d 0.681, In 5s 0.031 and In 5p 0.389. So the states there are 66% La 5d, 7% La 4f, 15% Y 4d, 3% In 5p and 9% in other orbitals. The d shells of La and Y are wide enough to take in part of their neighbours' states, so their shares can be too high. The f shell of La is empty in the free atom, so its share depends much on the projection. All the states, of both spins, per eV and atom: 0.829 at the Fermi level. Below it they average 1.518 over 0.3 eV and 1.477 over 1.5 eV, and above it 1.370 and 1.681. Averaged over about 0.1 eV, the curve that gives those means has 1.378 at its own Fermi level, so the figures at the Fermi level depend much on how the states are smeared and sampled. Within 1.5 eV of the Fermi level, and averaged over about 0.1 eV, that density is highest (2.21) at +1.10 eV. It is lowest (1.05) at the lower end of that range."]}, "run_times": {"this_property": ["Our DFT code, r²SCAN single point with density of states, 2 runs (32 atoms, 5×5×5 k-mesh, 9×9×9 k-mesh for the density of states, spin-polarised): 11 min each on 16 vCPUs (AMD EPYC).", "Our DFT code, r²SCAN single point with density of states, 2 runs (32 atoms, 8×8×8 k-mesh, 9×9×9 k-mesh for the density of states, spin-polarised): 14 to 16 min each on 32 vCPUs (AMD EPYC).", "Together these used 22 vCPU-hours."]}}